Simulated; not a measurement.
{"formula": "Zn4BeS5", "space_group": "I-4m2", "property": "vacancy", "of": {"defect": "S vacancy", "site": ["S", "2c", 0, 0.5, 0.25], "charge": 0}, "method": {"name": "r²SCAN supercell, relaxed in a fixed cell", "program": "dft", "known_error": "In 25 pure metals the vacancy's energy was 0.3 eV from the measured one on average and up to 1.1 eV off, and five vacancies other than O's in compounds with a gap were 0.2 to 1.1 eV too low; no alloy or metallic compound was checked, and of magnetic compounds only two oxides, whose O vacancies were 0.3 and 0.9 eV too high."}, "notes": ["It is in a supercell of 90 atoms that repeats every 11.2 Å.", "In the compound the chemical potential of S is at most its element's, and wherever it is lower, the vacancy costs less by as much.", "Only the neutral defect was calculated, though in a crystal with a gap a charged one may cost less.", "An element's sites are numbered in the order in which the structure lists them.", "The remaining notes are on the crystal's structure and ground state.", "The gap in r²SCAN is typically 20 to 30% too narrow, by our tests."], "structure": {"cell": {"a": 3.726, "c": 26.625}, "sites": [["Zn", "4e", 0, 0, 0.1981], ["Zn", "4e", 0, 0, 0.4057], ["Be", "2a", 0, 0, 0], ["S", "2c", 0, 0.5, 0.25], ["S", "4f", 0, 0.5, 0.042], ["S", "4f", 0, 0.5, 0.6462]], "relaxed_in": "r²SCAN", "starting_structure": "a calculated one, made by putting other elements into a structure from the Materials Project or the Crystallography Open Database and relaxing it with the learned potential PET-OMat"}, "values": {"formation_energy_with_its_atom_put_in_its_element_eV": 3.9, "the_same_with_no_atom_moved_eV": 4.53, "element_as": "orthorhombic S₈ (space group Fddd)", "change_of_net_moment_muB": 0.0}, "ground_state": {"method": "r²SCAN", "program": "dft", "energy_above_hull_meV_per_atom": 22, "magnetic_order": "none"}, "notes_on_the_results": {"notes": ["Of the sites that DFT relaxed, the cheapest is S1.", "Relaxing moves the nearest atoms: 4 Zn by between 0.54 Å inwards and 0.34 Å outwards. The distances that shorten by 0.4 Å or more, to under 3.6 Å, are 3 Zn–Zn from 3.79 to 2.90 Å.", "The crystal's gap in r²SCAN is 3.10 eV, and the vacancy leaves no level deep in it, and no free electrons or holes. Its empty levels lie down to about 0.2 eV under the conduction band, and its filled levels lie in the valence band or near it, so any electrons that it frees lie that low, which doesn't rule out a deep donor.", "A learned potential (PET-OMat) gave DFT its first guesses. It also pushed the atoms around this vacancy to look for other minima, and the lowest that it reached in that way led DFT to the form that counts. Such a search can miss a still lower one. Also relaxed: S3 from a pushed guess, 0.02 eV higher (its largest move is Zn's 0.59 Å and its shortest new contact is Zn–Zn at 2.91 Å); S1 from its first guess, 0.04 eV higher (its largest move is Zn's 0.37 Å and its shortest new contact is Zn–Zn at 3.13 Å); S3 from its first guess, 0.04 eV higher (its largest move is Zn's 0.41 Å and its shortest new contact is Zn–Zn at 3.04 Å); S2, 0.17 eV higher."]}, "run_times": {"this_property": ["The learned potential PET-OMat, relaxations of a supercell with a vacancy (89 atoms, 3 defect positions): 57 s on 16 vCPUs (AMD EPYC).", "r²SCAN relaxation in a fixed cell, 9 runs (9 k-points): from 27 s (89 atoms, 4 steps) to 56 s (89 atoms, 6 steps) on 16 vCPUs (AMD EPYC), summing to 6.4 min.", "r²SCAN single point, 23 runs (89 atoms, 9 k-points): from 19 s to 62 s (spin-polarised) on 16 vCPUs (AMD EPYC), summing to 16 min.", "r²SCAN single point (10 atoms, 81 k-points): 4 s on 4 vCPUs (AMD EPYC 9R45).", "Together these used 6.3 vCPU-hours.", "Its runs, timed or not, include those on the perfect crystal, but not any shared ones behind its element's energy."]}}